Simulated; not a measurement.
{"formula": "SeF", "space_group": "P1", "property": "Bader charges", "method": {"name": "r²SCAN+rVV10, with Bader's analysis of the density", "program": "our DFT code", "known_error": "In our tests on over 100 crystals, our DFT code's and VASP's mean charges of an element differed by 0.01 e in the median, and by about 0.3 e at most, in perchlorates, where our DFT code's match a calculation with all the electrons."}, "notes": ["Sites are numbered by element in the order of the structure's list, and are given only where an element's atoms differ by 0.05 e or more.", "A Bader charge is not an oxidation state: in a salt it's usually smaller, and in an alloy it also counts how the atoms share the space.", "Our own script averages the atoms' charges, and gives any maximum of the density on a bond between two like atoms of a non-metal or metalloid to those atoms.", "The remaining notes are on the crystal's structure and ground state.", "The gap of a halide in r²SCAN+rVV10 is typically 25 to 35% too narrow, by our tests."], "structure": {"cell": {"a": 4.874, "b": 4.861, "c": 7.541, "alpha": 100.57, "beta": 103.21, "gamma": 105.19}, "sites": [["Se", "1a", 0, 0, 0], ["Se", "1a", 0.0069, 0.6572, 0.6195], ["Se", "1a", 0.3664, 0.8581, 0.189], ["Se", "1a", 0.5623, 0.6185, -0.0212], ["F", "1a", 0.131, 0.9684, 0.5235], ["F", "1a", 0.6583, 0.6945, 0.5509], ["F", "1a", 0.8182, 0.3326, 0.6877], ["F", "1a", 0.9585, 0.4286, 0.4031]], "relaxed_in": "r²SCAN+rVV10", "starting_structure": "a calculated one from the Alexandria database"}, "values": {"mean_charges_e": {"Se": 0.64, "F": -0.64}, "charges_of_unlike_sites_e": {"Se1": 0.03, "Se2": 2.33, "Se3": 0.16, "Se4": 0.03, "F1": -0.65, "F2": -0.61, "F3": -0.66, "F4": -0.61}, "mean_basin_volumes_Å3": {"Se": 25.0, "F": 15.5}}, "ground_state": {"method": "r²SCAN+rVV10", "program": "our DFT code", "energy_above_hull_meV_per_atom": 40, "magnetic_order": "none"}, "notes_on_the_results": {"notes": ["The remaining notes are on the crystal's structure and ground state.", "Another structure of this formula, one from Alexandria in space group P1 too but with its atoms arranged differently, lies 7 meV per atom below the crystal."]}, "run_times": {"this_property": ["Our DFT code, r²SCAN+rVV10 single point with Bader charges (8 atoms, 294 k-points): 21 s on 16 vCPUs (AMD EPYC)."]}}